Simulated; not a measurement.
{"formula": "TmH3", "space_group": "P-3c1", "property": "orbital make-up of the electronic states", "method": {"name": "r²SCAN, with Löwdin's projections of the states", "program": "our DFT code", "known_error": "In our tests on 61 crystals, our DFT code and VASP agreed within 0.05 eV on a centre and 1 point on a share nine times in ten, but another choice of orbitals often changes a share by 10 to 60% of itself, and typically moves a centre by 0.1 eV, or by 0.3 for an early metal's d and 0.7 for a metal's p."}, "notes": ["Our DFT code projects the states on free atoms' orbitals, made orthogonal by Löwdin's method, and our own script averages over energy, so counts and shares are approximate.", "A shell's centre is the mean energy of the middle 80% of its filled states, over all its element's atoms, and its marks are the means around their 10% and 90% points. Its count includes its share of the bonds, so a formally empty shell has one too.", "Energies are from the Fermi level, and states are counted down to −12 eV, or −17 for Tm 5d. A shell may have gaps between its marks, so its centre is a mean and needn't be a level. Weight in a distant band can pull a mark far out, and the centre too.", "Densities of states are of both spins, and are converged to about 5%, except beside narrow peaks and in dips. Those at the Fermi level are averaged over about 0.1 eV, so beside a steep edge they take in its tail.", "The rest of the states lies in shells that aren't named, such as most elements' outer s, or in no orbital, as between the atoms. Most metals' empty p shells aren't projected on, so their neighbours' counts and shares take in part of that weight.", "The d shell of Tm is wide enough to take in part of the neighbours' states, so its weight in the filled states and at the Fermi level can be too high.", "The remaining notes are on the crystal's structure and ground state.", "Tm is calculated as trivalent, with its 4f electrons held in the core, so their moment and levels are left out. Its PAW file is pslibrary's, regenerated with an added f projector that was set by agreement with VASP.", "Tm's empty 4f level may really lie below the conduction band, and narrow the gap."], "caution": "The crystal's structure or ground state is in some doubt; see the notes after the results.", "structure": {"cell": {"a": 6.173, "c": 6.453}, "sites": [["Tm", "6f", 0.3376, 0, 0.25], ["H", "2a", 0, 0, 0.25], ["H", "4d", "1/3", "2/3", 0.1878], ["H", "12g", 0.0326, 0.3532, 0.9097]], "relaxed_in": "r²SCAN", "starting_structure": "a calculated one from the Materials Project"}, "values": {"filled_shells": {"Tm 5d": {"electrons_per_atom": 2.0, "centre_eV": -4.03, "lower_mark_eV": -5.8, "upper_mark_eV": -2.6}, "H 1s": {"electrons_per_atom": 1.2, "centre_eV": -4.37, "lower_mark_eV": -6.9, "upper_mark_eV": -2.5}}, "states_at_the_fermi_level_per_eV_per_atom": 0.007, "mean_states_per_eV_per_atom_in_ranges_from_the_fermi_level": {"−1.5 to 0 eV": 0.02, "−0.3 to 0 eV": 0.006, "0 to 0.3 eV": 0.008, "0 to 1.5 eV": 0.035}, "shares_at_the_fermi_level_percent": {"Tm 5d": 57, "H 1s": 41, "the rest": 2}, "states_at_the_fermi_level_per_eV_per_atom_of_its_element": {"Tm 5d": 0.016, "H 1s": 0.004}}, "ground_state": {"method": "r²SCAN", "program": "our DFT code", "energy_above_hull_meV_per_atom": 0, "magnetic_order_without_4f_moments": "none"}, "notes_on_the_results": {"notes": ["Within 1.5 eV of the Fermi level the density of states, per eV and atom and averaged over about 0.1 eV, is highest (0.09) at the upper end of that range. Within 1.5 eV of the Fermi level it is lowest (0.005) at −0.05 eV.", "The remaining notes are on the crystal's structure and ground state.", "The ground state's bands, in r²SCAN, touch or overlap only slightly, and that functional can close a real gap."]}, "run_times": {"this_property": ["Our DFT code, r²SCAN single point with density of states (24 atoms, 180 k-points, 1,440-point k-mesh for the density of states): 14 s on 16 vCPUs (AMD EPYC)."]}}